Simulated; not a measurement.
{"formula": "K8ZnTl10", "space_group": "P4/nnc", "property": "relaxed structure and formation energy", "method": {"name": "r²SCAN", "program": "our DFT code", "known_error": "On alloys and other crystals with few anions or none in our tests, it missed measured formation enthalpies by 0.05 eV per atom and volumes by 1.5% on average. Its competing phases and elements may have used any of our builds. Put on one zero, their energies agreed within 0.13 meV per atom in nine of ten, but about one magnetic run in fifty ended in another state."}, "notes": ["The values with spin–orbit coupling rest on a further run, with no atom moved. All the others leave it out. In our tests on six compounds, our DFT code and VASP differed by 0.01 eV per atom on average in the coupling's effect on the formation energy. The states at the Fermi level that it has with the coupling are averaged over about 0.1 eV.", "The hull is built from a list of measured and predicted phases of these elements, in the same method. Most of those were relaxed by a learned potential and then loosely by DFT, which in a few left the potential's cell as it was.", "Without spin–orbit coupling, which lowers free atoms of Tl, Pb, Bi and Po, the cohesive energy is too high.", "A label such as Tl1 counts that element's sites, in the structure's order.", "The formation energy is relative to bcc K, hcp Zn and hcp Tl.", "Our list of phases has no other structure of this formula, so none was compared.", "With spin–orbit coupling a gap in r²SCAN is usually too narrow, so it needn't be nearer the real one than the gap without."], "caution": "Some of these results are doubtful; see the notes after them.", "structure": {"origin_choice": 2, "cell": {"a": 10.326, "c": 13.855}, "sites": [["K", "16k", 0.0462, 0.6752, 0.1041], ["Zn", "2a", 0.25, 0.25, 0.25], ["Tl", "4e", 0.25, 0.25, 0.041], ["Tl", "16k", 0.0104, 0.1552, 0.3389]], "relaxed_in": "r²SCAN", "before_relaxation": {"source": "a measured one from the Crystallography Open Database", "space_group": "P4/nnc", "origin_choice": 2, "cell": {"a": 10.319, "c": 13.859}, "sites": [["K", "16k", 0.046, 0.6777, 0.1058], ["Zn", "2a", 0.25, 0.25, 0.25], ["Tl", "4e", 0.25, 0.25, 0.0398], ["Tl", "16k", 0.0108, 0.1552, 0.3392]]}}, "values": {"formation_energy_eV_per_atom": -0.202, "energy_above_hull_meV_per_atom": 0, "cohesive_energy_eV_per_atom": 1.73, "band_gap_eV": 0.2, "gap_is_direct": false, "least_direct_gap_eV": 0.22, "density_g_per_cm3": 5.45, "volume_Å3_per_atom": 38.87, "magnetic_order": "none", "formation_energy_with_spin_orbit_eV_per_atom": -0.228, "band_gap_with_spin_orbit_eV": 0.0, "states_at_fermi_level_with_spin_orbit_per_eV_per_atom": 0.21, "dimensions_of_bonding": 3, "is_polar": false, "nearest_neighbours_Å": {"Zn–Tl": 2.9, "K–Tl": 3.52}, "neighbours": {"K": "6 Tl at 3.52 to 3.94 Å and 6 K at 4.29 to 4.48 Å", "Zn": "10 Tl (2 at 2.90 and 8 at 2.93 Å)", "Tl1": "1 Zn at 2.90 Å, 4 Tl at 3.14 Å and 4 K at 3.74 Å", "Tl2": "1 Zn at 2.93 Å, 3 Tl (1 at 3.14, 1 at 3.15 and 1 at 3.25 Å) and 5 K at 3.52 to 3.94 Å [2 more Tl at 3.76 Å]"}, "lowest_mixture_of_other_formulas": [{"formula": "K8Tl11", "space_group": "R-3c", "share_of_atoms": 0.692, "formation_energy_eV_per_atom": -0.195, "structure_is_from": "the Materials Project"}, {"formula": "KTl", "space_group": "Cmce", "share_of_atoms": 0.251, "formation_energy_eV_per_atom": -0.184, "structure_is_from": "the Materials Project"}, {"formula": "KZn13", "space_group": "Fm-3c", "share_of_atoms": 0.057, "formation_energy_eV_per_atom": -0.105, "structure_is_from": "the Materials Project"}], "energy_above_that_mixture_meV_per_atom": -15}, "measured": ["Measured at 296 K: a = 10.319 Å and c = 13.859 Å (Dong et al., Inorganic Chemistry, 1997; COD 4323514). The relaxed volume is 0.1% larger. In the measured cell, the relaxed fractional coordinates put every atom within 0.04 Å of its measured place.", "Measured: volume 38.84 Å³/atom (296 K, diffraction)."], "notes_on_the_results": {"notes": ["DFT reaches this structure both by itself and after a learned potential has taken the relaxation's first steps. No distortion of lower symmetry was looked for, except any that an order of spins or orbitals brings, so the crystal may be unstable against one.", "With a gap as narrow as this crystal's, r²SCAN can put the wrong valley lowest, as it does in Ge.", "The relaxed crystal is itself among the listed phases, one from the Materials Project, and the Materials Project or the COD lists a sample in its space group.", "No moments survive from a start with parallel spins.", "The band gap is indirect, from R to Γ. The least direct gap lies at Γ.", "With spin–orbit coupling any gap is at most 0.03 eV.", "In r²SCAN, a gap as narrow as this crystal's is often half the real one, or less."]}, "run_times": {"relaxation_and_ground_state": ["The learned potential PET-MAD, first guess at the structure, which DFT may not use (38 atoms): 10 s on 4 vCPUs (Intel Xeon).", "Our DFT code, r²SCAN single point, 5 runs (38 atoms): from 12 s (8 k-points, spin-polarised, light settings) to 21 s (8 k-points, spin-polarised) on 16 vCPUs, summing to 86 s.", "Our DFT code, r²SCAN single point, 2 runs (38 atoms, 8 k-points): 19 s (light settings) and 24 s on 4 vCPUs.", "Our DFT code, r²SCAN relaxation, 3 runs (38 atoms): from 15 s (8 k-points, 4 steps) to 32 s (3×3×3 k-mesh, 7 steps) on 16 vCPUs (AMD EPYC), summing to 67 s.", "Our DFT code, r²SCAN single point with band energies, 3 runs (38 atoms, 3×3×3 k-mesh): from 18 s (bands at 29 k-points) to 26 s (bands at 7 k-points) on 16 vCPUs, summing to 66 s.", "Our DFT code, r²SCAN+SOC single point with band energies (38 atoms, 8 k-points, bands at 12 k-points): 89 s on 16 vCPUs (AMD EPYC).", "Our DFT code, r²SCAN+SOC single point with density of states (38 atoms, 3×3×3 k-mesh, 6×6×6 k-mesh for the density of states): 32 min on 16 vCPUs (AMD EPYC).", "Together these used 9.9 vCPU-hours."]}}